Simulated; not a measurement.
{"formula": "Cu3Mo2O8(OH)2", "space_group": "P-1", "property": "lattice thermal conductivity", "of": {"temperature_K": 300}, "method": {"name": "the phonons' Boltzmann equation with three-phonon, four-phonon and isotope scattering but none by spins, and wave-like tunnelling between branches, on forces from r²SCAN", "program": "The DFT code, phono3py 4.13 and FourPhonon 1.3, with our own scripts for the force constants", "known_error": "In our test of r²SCAN near 300 K on 44 crystals that are bonded in three dimensions, it lay typically 13% above single crystals' measured values and 50% above polycrystals', and one in ten was off by a factor of 2. None of those was a metal or a magnet, or held hydrogen."}, "notes": ["The conductivity is a mean over directions, for the perfect lattice as it is at 0 K, whether or not that survives to this temperature.", "The force constants were fitted to the forces in 70 randomly displaced supercells, with Born charges found by perturbation theory with PBEsol+U, on the crystal as relaxed in that, with a U of 7 eV on Cu and 4.38 eV on Mo.", "The forces are those of the antiferromagnetic state that was calculated, at 0 K. Heat that the spins carry is left out, and so is their scattering of phonons. That scattering would lower the lattice's part, above all where the spins are disordered. In our test at 300 K, MnF₂, MnO and MnTe, and NiO and Fe₂O₃ with a U, came out at 0.7 to 1.4 times their measured conductivities, but Cr₂O₃ at 3.4 times.", "The strongest bonds set the cubic forces' share, which says little of a loosely held atom.", "The carriers' medians are weighted by the heat that each mode carries, and that of the free path needn't be the product of the other two. These medians follow whichever modes still carry the heat, so more scattering can raise them.", "Branches are counted from the lowest at each wavevector.", "The phonons' mesh has 405 wavevectors, and a listed mode's share of the heat is that of all its equivalent wavevectors together. The modes nearest Γ also stand for the longer waves that the mesh misses, so their shares, and those of the lowest frequencies, depend on the mesh. The four-phonon rates are sampled at random, so the lifetime and share of a mode that is scattered mostly that way can be far off.", "Tunnelling between branches is in the conductivity, and is left out of the shares of the heat and of the medians.", "Hydrogen's zero-point motion is large, and its effect on the force constants is left out. In our test, r²SCAN gave LiH 1.5 times its measured conductivity, and NaH 3 times a pressed pellet's.", "An element's sites are numbered in the order in which the structure lists them.", "The heat capacity and the diffusivity too are the vibrations' alone.", "Wavevectors q are in the reciprocal axes of the conventional cell.", "The remaining notes are on the crystal's structure and ground state.", "r²SCAN can choose the wrong magnetic order, or give one to a crystal that really has none."], "caution": "The crystal's structure or ground state is in some doubt; see the notes after the results.", "structure": {"cell": {"a": 5.385, "b": 5.59, "c": 7.547, "alpha": 103.6, "beta": 106.34, "gamma": 97.33}, "sites": [["Cu", "1a", 0, 0, 0], ["Cu", "2i", 0.2216, 0.5862, 0.1925], ["Mo", "2i", 0.3203, 0.7789, 0.6922], ["O", "2i", 0.0371, 0.7924, 0.7708], ["O", "2i", 0.1079, 0.3196, 0.9413], ["O", "2i", 0.2248, 0.7619, 0.4457], ["O", "2i", 0.4354, 0.9516, 0.1723], ["O", "2i", 0.4423, 0.5068, 0.7299], ["H", "2i", 0.2308, 0.3168, 0.868]], "relaxed_in": "r²SCAN", "starting_structure": "a measured one from the Crystallography Open Database"}, "values": {"conductivity_W_per_m_K": 2.4, "conductivity_by_axis_W_per_m_K": {"a": 2.2, "b": 2.2, "c": 2.8}, "principal_conductivities_W_per_m_K": [1.7, 2.5, 2.9], "isotopically_pure_conductivity_W_per_m_K": 2.4, "conductivity_in_100_nm_grains_W_per_m_K": 2.0, "conductivity_by_axis_within_one_100_nm_grain_W_per_m_K": {"a": 1.9, "b": 1.9, "c": 2.4}, "frequency_below_which_heat_is_carried_in_100_nm_grains_cm-1": {"50%": 59, "90%": 211}, "percent_of_heat_by_the_lowest_three_branches_in_100_nm_grains": 65, "lattice_thermal_diffusivity_mm2_per_s": 0.99, "isochoric_heat_capacity_MJ_per_m3_K": 2.38, "heat_carriers": {"median_free_path_nm": 13, "median_speed_km_per_s": 2.3, "median_lifetime_ps": 5.5, "percent_of_heat_capacity_that_carries_half_the_heat": 1.2}, "frequency_below_which_heat_is_carried_cm-1": {"50%": 52, "90%": 192}, "percent_of_heat_by_frequency_cm-1": {"0 to 50": 47, "50 to 100": 30, "100 to 150": 9, "150 to 200": 5, "200 to 250": 3, "250 to 300": 2, "over 300": 4}, "percent_of_heat_by_branch": {"1": 23, "2": 31, "3": 17, "4": 2, "5": 2, "6": 2, "7 to 51": 23}, "modes_that_carry_the_most_heat": [{"branch": 2, "at": "q = (0, 1/9, 0)", "equivalent_wavevectors": 2, "frequency_cm-1": 18, "speed_km_per_s": 2.6, "lifetime_ps": 40, "percent_of_heat": 2.2}, {"branch": 2, "at": "q = (1/9, 0, 0)", "equivalent_wavevectors": 2, "frequency_cm-1": 21, "speed_km_per_s": 3.0, "lifetime_ps": 28, "percent_of_heat": 2.1}, {"branch": 3, "at": "q = (0, 0, 1/5)", "equivalent_wavevectors": 2, "frequency_cm-1": 47, "speed_km_per_s": 4.4, "lifetime_ps": 9.7, "percent_of_heat": 2.0}, {"branch": 3, "at": "q = (1/9, 0, 0)", "equivalent_wavevectors": 2, "frequency_cm-1": 26, "speed_km_per_s": 3.6, "lifetime_ps": 17, "percent_of_heat": 1.9}, {"branch": 2, "at": "q = (1/9, −1/9, 0)", "equivalent_wavevectors": 2, "frequency_cm-1": 24, "speed_km_per_s": 2.7, "lifetime_ps": 30, "percent_of_heat": 1.8}, {"branch": 3, "at": "q = (0, 1/9, −1/5)", "equivalent_wavevectors": 2, "frequency_cm-1": 43, "speed_km_per_s": 4.0, "lifetime_ps": 11, "percent_of_heat": 1.7}, {"branch": 2, "at": "q = (0, 1/9, −1/5)", "equivalent_wavevectors": 2, "frequency_cm-1": 27, "speed_km_per_s": 2.8, "lifetime_ps": 20, "percent_of_heat": 1.6}, {"branch": 2, "at": "q = (0, 0, 1/5)", "equivalent_wavevectors": 2, "frequency_cm-1": 28, "speed_km_per_s": 2.8, "lifetime_ps": 18, "percent_of_heat": 1.4}], "heat_capacity_weighted_anharmonic_linewidth_percent_of_frequency": 3.7, "cubic_forces_at_classical_thermal_displacements_percent_of_harmonic": 17, "four_phonon_percent_of_heat_carrying_phonons_scattering": 22, "tunnelling_percent_of_conductivity": 18}, "ground_state": {"method": "r²SCAN", "program": "dft", "energy_above_hull_meV_per_atom": 0, "magnetic_order": "antiferromagnetic"}, "notes_on_the_results": {"notes": ["The direction of the lowest principal value lies 39° from the normal to b and c.", "The conductivity would be 28% higher without four-phonon scattering, and unchanged in the relaxation-time approximation.", "Our own correction for the longest sound waves, which phono3py's mesh samples poorly, gives 11% of the conductivity.", "The grains' walls are taken to scatter every phonon. The conductivity in grains includes 0.43 W/(m K) of tunnelling, which was calculated again with the walls' scattering added to the modes' widths. The values by axis within one grain include tunnelling.", "Tunnelling isn't calculated again for the mean values without four-phonon scattering and with one isotope of each element, but is held at 0.42 W/(m K).", "By the fitted force constants, the lowest optical mode at Γ is 63 cm⁻¹, with 45% of its kinetic energy on O (20% on O5 and 14% on O4), 34% on Mo and 22% on Cu (22% on Cu2); and the lowest mode of the waves that double the cell, at q = (0, 0, 1/2), is 49 cm⁻¹, with 48% of its kinetic energy on Cu (27% on Cu2 and 21% on Cu1), 34% on O (11% on O1) and 18% on Mo. A mode can be low because its atoms are heavy, so these shares needn't show which atom is held most loosely.", "A separate calculation of its harmonic spectrum, by frozen waves, found no imaginary mode at its own wavevectors.", "The remaining notes are on the crystal's structure and ground state.", "Without a U, the gap in r²SCAN of a compound with moments on an open d shell can be several times too narrow."]}, "run_times": {"this_property": ["Drawing of randomly displaced supercells: 4 s on 4 vCPUs (AMD EPYC).", "r²SCAN single point, 74 runs (spin-polarised): from 25 s (136 atoms, 4 k-points) to 2.8 min (170 atoms, 9 k-points) on 16 vCPUs, summing to 77 min.", "PBEsol+U single point, 3 runs (34 atoms, spin-polarised): from 11 s (24 k-points) to 31 s (112 k-points) on 16 vCPUs (AMD EPYC), summing to 53 s.", "PBEsol+U search for the lowest filling of the orbitals (34 atoms, 8 k-points, spin-polarised, light settings): 55 s on 4 vCPUs (AMD EPYC).", "PBEsol+U relaxation (34 atoms, 24 k-points, spin-polarised, 7 steps): 26 s on 16 vCPUs (AMD EPYC).", "PBEsol+U single point with band energies, 3 runs (34 atoms, 112 k-points, spin-polarised): from 45 s (bands at 25 k-points) to 79 s (bands at 113 k-points) on 16 vCPUs (AMD EPYC), summing to 3.0 min.", "PBEsol+U DFPT permittivity and Born charges with their ground state (34 atoms, 40 k-points, further k-points of its own for the field's response, spin-polarised): 1.9 min on 16 vCPUs (AMD EPYC).", "phono3py and FourPhonon, phonon Boltzmann transport with three-phonon scattering and randomly sampled four-phonon processes, after a fit of force constants to given forces (17 atoms, 405 three-phonon q-points): 16 min on 16 vCPUs (AMD EPYC).", "Together these used 26 vCPU-hours."]}}